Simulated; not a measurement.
{"formula": "Y2O2(O2)", "space_group": "C2/m", "property": "point defect", "of": {"defect": "Y vacancy"}, "method": {"name": "r²SCAN supercell at one k-point, searched from several starting structures in PBEsol, corrected for its size, and set against HSE06's band edges", "program": "VASP 6.6.1, with our DFT code for the band edges and the permittivity, and pydefect 0.10.1 for the correction", "known_error": "This sort of defect wasn't checked systematically, but donors' levels deeper than 0.1 eV were 0.4 eV from measured ones on average, and anion vacancies' 0.6 eV, and localised holes were up to 0.8 eV too deep; formation energies were 0.5 eV off for Schottky and Frenkel pairs, nearly all in halides, and a like calculation of neutral oxygen vacancies was 0.8 eV off."}, "notes": ["Charges from +3 to −3 were calculated, in a supercell of 66 atoms whose images lie 9.6 Å apart. There, at one mean-value k-point, away from Γ, VASP relaxed 23 defect structures with PBEsol, and then, with r²SCAN, the best at each charge that the defect held. A relaxation stops, often at its first step in the second functional, once it is predicted to gain under 4 meV more in the first or 8 meV in the second, and that gain is counted. One that runs out of steps may have up to 50 meV left. The size correction (after Kumagai and Oba) uses a static permittivity of 10.9 to 12.3 by axis.", "The remaining notes are on the crystal's structure and ground state.", "The gap in r²SCAN is typically 20 to 30% too narrow, by our tests."], "caution": "Some of these results are doubtful; see the notes after them.", "values": {"host_band_gap_eV": 5.74, "stable_charges": [-1, -2, -3], "further_charges_may_be_stable": true, "transition_levels": [{"charges": "-1/-2", "above_valence_band_eV": null, "below_conduction_band_eV": null}, {"charges": "-2/-3", "above_valence_band_eV": 2.38, "below_conduction_band_eV": 3.36, "kind": "hole localised at the defect"}], "formation_energy_with_fermi_level_at_valence_band_top_eV": {"-1": null, "-2": 6.72, "-3": 9.1}, "formation_energy_with_fermi_level_in_mid_gap_eV": 0.48, "growth_for_these_energies": {"chemical_potentials_from_elements_at_0_K_eV": {"Y": -9.65}, "in_equilibrium_with": ["solid Y₂O₃ from the Materials Project"]}, "unpaired_electrons": {"-2": 1, "-3": 0}, "capture_of_a_carrier": {"charge_before": -2, "captures": "electron", "zero_phonon_line_eV": 3.36, "relaxation_energy_eV": 1.34, "mean_phonon_energy_meV": 87, "huang_rhys_factor": 15.4, "classical_barrier_to_nonradiative_capture_eV": 0.77, "emission_peak_if_radiative_eV": 2.03, "emission_width_at_300_K_eV": 0.83}}, "structure": {"cell": {"a": 6.697, "b": 3.751, "c": 6.188, "beta": 96.79}, "sites": [["Y", "4i", 0.1875, 0, 0.2294], ["O", "4i", 0.1477, 0, 0.8546], ["O", "4i", 0.4104, 0, 0.559]], "relaxed_in": "r²SCAN", "starting_structure": "a calculated one from the Open Quantum Materials Database"}, "ground_state": {"method": "r²SCAN", "program": "our DFT code", "energy_above_hull_meV_per_atom": 1, "magnetic_order": "none"}, "notes_on_the_results": {"notes": ["Aligned by the mean electrostatic potential, HSE06's valence-band top lies 0.85 eV below r²SCAN's, and its conduction-band bottom 0.55 eV above r²SCAN's, whose gap is 4.35 eV with the supercell's settings. Unless it is said below, a deep level stays put while those edges move, so its depth changes by that edge's shift.", "The level (−1/−2) isn't given: a further hole may well be held like the one before it, but this method can't show how deeply. At the level (−2/−3) the hole is localised on a bonded pair of O that were 1.48 Å apart. Its energy is taken from the orbital that it empties, in the distorted cell with that orbital filled, since r²SCAN would spread it out, and moves with the valence-band top from r²SCAN to HSE06. It isn't known whether the defect can turn positive.", "At a charge of −3, its 7 nearest O (at first 2.24 to 2.42 Å away) move about 0.2 Å outwards. At a charge of −2 the defect has the localised hole. It is shared by two O that were already bonded, and hold 51% and 32% of its orbital. Their bond shortens from 1.48 to 1.35 Å. The first O's 3 bonds to Y, of 2.32 to 2.84 Å, lengthen by between 0.08 and 0.17 Å.", "By these energies the crystal can't form from O₂ at 1000 K and 1 bar (−1.10 eV for O), so the growth that needs the least of that gas is taken, whether or not it is the best.", "At a charge of −2 the defect can capture an electron from the conduction-band bottom, which frees 3.36 eV. The atoms then move, by 2.9 amu^½ Å in mass-weighted distance, and give 1.34 eV to phonons, so the emission peaks at 2.03 eV. Of that relaxation, 0.41 eV is the correction for the cell's size, mostly for the ions' polarisation beyond it. The motion and its forces are only those within the cell. By the forces that set off that motion, the phonons' mean energy is 87 meV, and so the Huang–Rhys factor is 15. That makes the band 0.80 eV wide at half its height in the cold, and 0.83 eV at 300 K. The two states' parabolas cross 0.77 eV up, which is the classical barrier to capture without light. Any error in HSE06's gap passes into these energies. Stiff modes rule the phonons' mean energy, so the Huang–Rhys factor is a lower bound. The electron is taken from its band's edge, though by this method it first traps itself in this crystal, by 2.85 eV, which would lower the zero-phonon line by as much. In our tests in GaN, this method's emission peaks were 0.15 to 0.9 eV too low.", "These further numbers aren't settled. States at a charge of 0 and −1 aren't counted, since this method can't put a further, loosely held hole on the same footing as the trapped first one. If they are counted, then by r²SCAN's own states, at +3, +1, 0, −1, −2 and −3, without the trapped one, (0/−1) lies 1.26 eV above the valence-band top, and (−1/−2) lies 1.58 eV above the valence-band top.", "Two or more of the vacancy's holes can bond the anions around it in many ways, and the search began from few of those. In our tests on cations' vacancies a wider one lowered some states by over 1 eV, and changed the stable charges of 25 of 38, mostly by adding a positive one low in the gap. So at the charges that hold that many holes the energy may be too high, and a stable charge or a level may be missing or wrong. By this method a hole also traps itself in the perfect crystal, by 0.85 eV, so no more than the rest of its depth binds it to the defect. Whether a charge more positive than −1 is stable isn't known, since that turns on an energy that this method can't give.", "These numbers aren't settled, and are only for information. With the Fermi level at the valence-band top, the formation energy came out at 6.29 eV or less at a charge of 0 and 6.47 eV or less at −1. A bound isn't a run's energy, but that of the next charge with a weakly bound carrier added.", "With the Fermi level less than 2.71 eV below the conduction-band bottom its energy is below zero, so it would form until it had pushed the Fermi level back.", "The size correction reaches 2.3 eV, so the energy at a charge of −3 is less sure. HSE06 often makes so wide a gap too narrow, by a few tenths of an eV or, in the widest, by over 2 eV, so levels may lie further from one edge or both than is given, and one just inside the true gap may be missed. The edges' error also passes into the formation energies of charged states, and of those with a shallow or localised carrier."]}, "run_times": {"this_property": ["Our DFT code, r²SCAN single point (6 atoms, 120 k-points): 5 s on 4 vCPUs (AMD EPYC).", "Our DFT code, HSE06 single point with band energies (6 atoms, 75 k-points, bands at 10 k-points): 27 s on 16 vCPUs (AMD EPYC).", "Our DFT code, r²SCAN single point with band energies (6 atoms, 240 k-points, bands at 4 k-points): 6 s on 4 vCPUs (AMD EPYC).", "Our DFT code, r²SCAN DFPT Γ-point phonons, permittivity and Born charges with their ground state (6 atoms, 120 k-points, further k-points of its own for the field's response): 9 s on 16 vCPUs (AMD EPYC).", "pydefect, finite-size charge corrections, 35 runs: 2 to 6 s each on 4 vCPUs, summing to 89 s.", "Its runs, timed or not, include those on the perfect crystal, and any on an element, but not those behind its hull of competing phases."]}}